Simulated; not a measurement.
{"formula": "Na4PtO4", "space_group": "C2/m", "property": "electric field gradients and quadrupole couplings", "method": {"name": "r²SCAN", "program": "dft", "known_error": "In our tests on 74 crystals, none a known magnet or with a U, 83 quadrupole couplings lay typically 10% from the measured ones, but small ones can be far off, and in four salts with nearly degenerate d orbitals Fe's Mössbauer splittings were mostly 1.6 to 3 times too large."}, "notes": ["The gradients are for atoms at rest. Vzz is the tensor's principal value of largest size. A coupling is the size of eQVzz/h, for the isotope's tabulated quadrupole moment Q (Stone, IAEA, INDC(NDS)-0833, 2021). A site's number counts its element's sites in the structure's order.", "Spin–orbit coupling is left out, which can move the gradients at and beside Pt. In our tests it moved some heavy elements' by next to nothing, and Bi's in Bi₂Se₃ by over half.", "The gradients are those of the magnetic state, whose order, uneven filling of the orbitals or slight distortion can give a site a gradient or an asymmetry that the structure's symmetry forbids. Where it makes a site's atoms differ, the largest is given. An NQR line leaves out the hyperfine field of that order, which would split it.", "The remaining notes are on the crystal's structure and ground state.", "The ground state's two gaps alone don't show whether spin–orbit coupling has inverted the bands.", "Without a U, r²SCAN can turn an insulating oxide or halide with moments into a metal.", "The magnetic orders were compared without spin–orbit coupling, which is strong on Pt, and can change which is lowest.", "r²SCAN can give a metal moments that are too large, or that the real one lacks, and can choose the wrong order."], "caution": "Some of these results are doubtful; see the notes after them.", "values": {"sites": {"Na1": {"Vzz_1e21_V_per_m2": 0.7, "asymmetry": 0.4, "Vzz_axis": "at 33° to its shortest bond (to O)", "isotope": "23Na", "quadrupole_coupling_size_MHz": 1.75, "highest_NQR_line_MHz": 0.901}, "Na2": {"Vzz_1e21_V_per_m2": -1.66, "asymmetry": 0.71, "Vzz_axis": "along b (towards a neighbouring O)", "isotope": "23Na", "quadrupole_coupling_size_MHz": 4.17, "highest_NQR_line_MHz": 2.25}, "Pt": {"Vzz_1e21_V_per_m2": null}, "O1": {"Vzz_1e21_V_per_m2": 10.4, "asymmetry": 0.15, "isotope": "17O", "quadrupole_coupling_size_MHz": 6.46, "highest_NQR_line_MHz": 1.93}, "O2": {"Vzz_1e21_V_per_m2": -8.54, "asymmetry": 0.26, "isotope": "17O", "quadrupole_coupling_size_MHz": 5.29, "highest_NQR_line_MHz": 1.57}}}, "structure": {"cell": {"a": 10.142, "b": 4.653, "c": 7.078, "beta": 134.2}, "sites": [["Na", "4i", 0.1899, 0, 0.6006], ["Na", "4i", 0.3982, 0, 0.1979], ["Pt", "2a", 0, 0, 0], ["O", "4i", 0.0855, 0, 0.8195], ["O", "4i", 0.2476, 0, 0.3319]], "relaxed_in": "r²SCAN", "starting_structure": "a calculated one from the Open Quantum Materials Database"}, "ground_state": {"method": "r²SCAN", "program": "dft", "energy_above_hull_meV_per_atom": 28, "magnetic_order": "ferromagnetic", "kind_of_order_is_decided_in_this_method": false}, "notes_on_the_results": {"notes": ["In 10²¹ V/m², Vzz comes out as −22.5 (asymmetry 0.94) at Pt. That isn't given as a value, since it's what is left of large parts that cancel, on which our codes have disagreed.", "At O1 and O2, a coarser mesh of k-points may change the gradient by up to a quarter, or by 0.04 × 10²¹ V/m² where it is small.", "Where the asymmetry is near 1, Vzz's sign and axis say little.", "The remaining notes are on the crystal's structure and ground state.", "The magnetic order is undecided, since the lowest states are too close to rank with confidence."]}, "run_times": {"this_property": ["r²SCAN single point with electric field gradients, 2 runs (36 atoms, spin-polarised): 2.6 min (112 k-points) and 3.6 min (216 k-points) on 16 vCPUs (Intel Xeon)."]}}